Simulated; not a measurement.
{"fragment": "CH3CH(CH3)CH3", "formula": "C4H10", "face": "Ru(10-15)", "about": "Part of a network of reactions for the thermal atomic layer deposition of Ru on itself. The slab was cut from the crystal at rev-vdW-DF2's lattice (a = 2.711, c = 4.276 Å), and is 7.2 Å thick, with its lowest 50% of atoms held. It has narrow (0001) terraces, between steps of both close-packed sorts. In rev-vdW-DF2's tests of this slab with Cl, CO and an adatom, a finer k-mesh than the energies' moved an energy of adsorption by up to 0.01 eV (0.6%), a wider cell (where the site was the same) by 0.01 eV (0.6%), and more held layers by 0.13 eV (7.0%), where the percentages are of those energies' mean size.", "method": "Plane-wave PAW DFT. rev-vdW-DF2 made the structures and vibrations, from starts that learned potentials proposed, and r²SCAN+rVV10, optB88-vdW and RPBE are single points on those structures. optB88-vdW is close kin to rev-vdW-DF2, so their agreement shows little, and RPBE has no dispersion, so it binds large fragments too weakly. A star marks what is adsorbed. Each fragment is alone in its cell on a clean face, where a film that grows is crowded and rough. Energies are electronic, with no zero-point energy unless they say so. The slab is Ru80, with its lowest 40 atoms held, in a cell of 1.35 nm² by 25 Å, with a dipole correction. Its k-mesh is 2×2 shifted for structures and 3×3 for energies, which are extrapolated from a Gaussian smearing of 0.2 eV. Each energy had a search for lower electronic states. rev-vdW-DF2's also tested for a magnet, and the other methods have spin only where it found one. Free molecules and solids were relaxed in rev-vdW-DF2 too, in cells and meshes of their own, and each method has one cutoff for them and the slab. Atoms count as bonded within 1.22 times the sum of their covalent radii plus 0.1 Å, and hollows of different stacking aren't told apart. Wavenumbers are with the slab held still, so by the reduced mass the stretch of a bond to one of its atoms is too low, by up to about half where that atom is much the lighter.", "search": "The learned potential PET-MAD relaxed 112 starts, which were made by docking it at random sites. It then tried 64 changes to the lowest. Another learned potential relaxed 144 more starts. DFT relaxed 5 of the proposed structures.", "known_errors": ["Against 9 binding energies of H, O and small molecules on Ru, Rh and Ir, derived from measurements, the mean absolute error was 0.33 eV (29% of the mean size) in rev-vdW-DF2, 0.49 (43%) in r²SCAN+rVV10, 0.33 (29%) in optB88-vdW and 0.29 (25%) in RPBE. In rev-vdW-DF2, all of them were too strong. RPBE's error is mostly that of NH₃ and two alkanes, which it binds too weakly or not at all. In rev-vdW-DF2, 7 differences between them of over 0.2 eV (0.61 on average) were 25% off, and 100% had the right sign. So rev-vdW-DF2 missed our pass mark (0.2 eV and 25%, with differences under 50% off and 85% right in sign). Trends between faces are barely tested. No measured case had a halogen, a precursor or a large ligand, or was on Mo or a compound.", "A random 75 early fragments were searched again, about three times as hard and from another seed. In rev-vdW-DF2 that found a state over 0.1 eV lower (3% of a mean formation energy) in 6 of them, by at most 0.8 eV. The larger ones among them had had about 50 to 65 starts on PET-MAD, where later ones have 112."], "adsorption_energy_eV": {"reaction": "CH3CH(CH3)CH3(g) → CH3CH(CH3)CH3*", "rev-vdW-DF2": -0.74, "r²SCAN+rVV10": -1.0, "optB88-vdW": -0.76, "RPBE": 0.19, "range": "1.19 eV, 177% of their mean size (0.26 eV without RPBE)", "signs": "differ, but only by RPBE's"}, "formation_energy_eV": {"reaction": "4 CH4(g) → CH3CH(CH3)CH3* + 3 H2(g)", "rev-vdW-DF2": 1.16, "r²SCAN+rVV10": 1.15, "optB88-vdW": 1.14, "RPBE": 2.55, "range": "1.41 eV, 94% of their mean size (0.02 eV without RPBE)", "signs": "agree"}, "desorption": {"about": "Whole, by detailed balance with an ideal gas, assuming that every collision sticks with no barrier, on 15 sites a nm². It may react sooner. The adsorbate's atoms vibrate harmonically on a rigid slab, with imaginary modes and those under 50 cm⁻¹ raised to that, which understates the entropy of what is loosely bound.", "°C": [200, 300, 400], "rev-vdW-DF2_zero_point_change_on_adsorbing_eV": -0.03, "free_energy_of_adsorption_at_10_Pa_eV": {"rev-vdW-DF2": [0.41, 0.65, 0.88], "r²SCAN+rVV10": [0.14, 0.38, 0.61], "optB88-vdW": [0.39, 0.63, 0.86]}, "log10_rate_constant_per_s": {"rev-vdW-DF2": [8.4, 9.7, 10.5], "r²SCAN+rVV10": [5.5, 7.3, 8.6], "optB88-vdW": [8.2, 9.5, 10.4], "range": [2.9, 2.4, 1.9]}, "unbound_at_this_structure_or_too_weakly_bound_for_a_rate_in": ["RPBE"]}, "in_rev-vdW-DF2": {"bonded": "no bond to the slab", "bonds_to_the_slab_Å": "none, and the nearest contact is 2.14 Å", "own_bonds_Å": {"C1–C5": 1.53, "C5–C7": 1.53, "C5–C11": 1.53}, "bader_charge_e": 0.03, "bader_charges_e": {"C1": -0.06, "C5": 0.09, "C7": 0.02, "C11": -0.06}, "work_function_eV": {"clean": 4.87, "with_it": 4.19}, "largest_move_of_a_slab_atom_Å": 0.03, "wavenumbers_cm-1": "21 46 72 77 137 162 247 316 325 379 387 448 788 867 920 933 934 961 1108 1162 1176 1264 1291 1303 1310 1367 1392 1403 1436 1444 1460 1466 2675 2679 2760 2762 2910 2929 2992 2995 2997 3011", "poses_and_their_eV_above_it_on_the_structures_mesh": [["no bond to the slab", 0.0], ["no bond to the slab", 0.02], ["no bond to the slab", 0.11], ["no bond to the slab", 0.14], ["no bond to the slab", 0.17]], "structure_Å": "C1 0.00 0.00 2.34; H2 -0.06 -0.93 2.93; H3 1.08 0.12 2.05; H4 -0.67 -0.16 1.45; C5 -0.50 1.22 3.12; H6 0.10 1.28 4.05; C7 -1.97 1.06 3.48; H8 -2.34 1.92 4.07; H9 -2.14 0.15 4.07; H10 -2.59 0.99 2.56; C11 -0.27 2.52 2.34; H12 0.80 2.64 2.05; H13 -0.97 2.54 1.46; H14 -0.53 3.41 2.93"}, "run_times": ["a search for a fragment's poses with the learned potential PET-MAD (94 atoms): 532 s on 16 vCPUs (AMD EPYC).", "relaxations with a learned potential, and not DFT (94 atoms): 44 s on one shared H100.", "rev-vdW-DF2 relaxation of a slab, 6 runs (80 to 94 atoms): 45 to 483 s each on 16 vCPUs (AMD EPYC).", "rev-vdW-DF2 single point on a slab, with a search for lower electronic states, 3 runs (80 to 94 atoms): 31 to 571 s each on 16 vCPUs (AMD EPYC).", "r²SCAN+rVV10 single point on a slab, with a search for lower electronic states, 2 runs (80 to 94 atoms): 170 to 305 s each on 16 vCPUs (AMD EPYC, Intel Xeon).", "optB88-vdW single point on a slab, with a search for lower electronic states, 2 runs (80 to 94 atoms): 45 to 142 s each on 16 vCPUs (AMD EPYC, Intel Xeon).", "RPBE single point on a slab, with a search for lower electronic states, 2 runs (80 to 94 atoms): 39 to 61 s each on 16 vCPUs (AMD EPYC).", "rev-vdW-DF2 force constants of an adsorbate by finite differences in the DFT code, 3 runs (94 atoms): 662 to 721 s each on 16 vCPUs (AMD EPYC)."]}